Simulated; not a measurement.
{"formula": "K", "space_group": "Im-3m", "property": "relaxed structure and ground state", "method": {"name": "PBEsol", "program": "dft", "in_general": "The crystal is relaxed with density functional theory in a plane-wave PAW code, using PBEsol, a GGA functional, with spin. DFT starts from a learned potential's guess (PET-MAD or PET-OMat) where that lies near the starting structure, and from the starting structure too where the guess goes far. A few collinear magnetic orders are tried wherever a moment survives, and the relaxation keeps the starting symmetry unless such an order lowers it. All this is at 0 K, for perfectly ordered crystals, without zero-point energy, spin–orbit coupling, a Hubbard U or long-range dispersion forces."}, "structure": {"cell": {"a": 5.213}, "sites": [["K", "2a", 0, 0, 0]], "relaxed_in": "PBEsol", "starting_structure": "a measured one from the Crystallography Open Database", "before_relaxation": {"space_group": "Im-3m", "cell": {"a": 5.247}, "sites": [["K", "2a", 0, 0, 0]]}}, "values": {"volume_Å3_per_atom": 70.84, "density_g_per_cm3": 0.92, "formation_energy_eV_per_atom": 0.0, "band_gap_eV": 0.0, "magnetic_order": "none"}, "measured": ["Measured at 78 K: a = 5.247 Å (Barrett, Acta Crystallographica, 1956; COD 9011007). The relaxed volume is 1.9% smaller."], "notes_on_the_results": {"notes": ["Relaxed K: space group Im-3m, 1 atom in the primitive cell, 70.84 Å³ per atom, 0.92 g/cm³", "Neighbours: K has 8 K at 4.51 Å [cube].", "Formation energy: 0.000 eV per atom, from bcc K (space group Im-3m).", "Magnetism: no moments survive from a start with parallel spins. The first, coarse run had moments, which died in the relaxation.", "Band gap (PBEsol): none, so it is a metal. The density of states at the Fermi level, averaged over about 0.1 eV, is 0.75 per eV per atom."]}, "run_times": {"this_calculation": ["PBEsol single point (1 atom, 5×5×5 k-mesh, spin-polarised): 2 s on 4 vCPUs (AMD EPYC).", "PBEsol relaxation, 3 runs (1 atom): from 3 s (15×15×15 k-mesh, 2 steps) to 4 s (11×11×11 k-mesh, spin-polarised, 5 steps) on 4 vCPUs (AMD EPYC), summing to 11 s.", "PBEsol single point with band energies (1 atom, 9×9×9 k-mesh, bands at 132 k-points): 3 s on 4 vCPUs (AMD EPYC).", "Together these used 64 vCPU-seconds."]}}